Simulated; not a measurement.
{"formula": "Zn2Ti3O8", "space_group": "P4_332", "property": "barrier to an ion's migration", "of": {"ion": "O", "charge": -2, "mechanism": "vacancy", "path": "the easiest"}, "method": {"name": "r²SCAN in a supercell, on paths from nudged elastic bands in the learned potential PET-MAD", "program": "The DFT code, with UPET 0.3.1 and ASE 3.30 for the paths", "known_error": "For doubly charged ions in crystals without moments we have compared only four barriers with measurements, which plain r²SCAN missed by 0.1 to 0.3 eV, three of them too low."}, "notes": ["The barrier is the least energy, above the lowest form of one isolated vacancy, at which the hops that were found join into an endless path. The energy to make the vacancy, its binding to other defects, and zero-point motion are left out.", "The supercell has 52 atoms and repeats every 8.4 Å, with the crystal's lattice held. The vacancy is made by removing O²⁻, against a uniform background charge, so no polaron goes with it.", "The potential's own figures come from structures that the learned potential PET-MAD relaxed and DFT didn't. The potential was trained on r²SCAN, and has no notion of charge.", "The limiting hop is that of DFT's path, and needn't be the one that sets the potential's own barrier.", "Within one search, any second potential only recalculates the energies, with no atom moved, and its figures aren't given here.", "An element's sites are numbered in the order in which the structure lists them.", "The search follows a limited number of forms and hops, and can miss a lower path.", "Fixed settings of the search for hops, unless a run says otherwise: BFGS relaxes the defect's forms to 0.015 eV/Å or for 150 steps, whichever comes first. Each hop is first relaxed halfway along, in up to 5 of the roomiest ways past the atoms in between. Only hops that may bear on a barrier, and a few more, get a band, by one of those ways. Another way gets one only if its middle lies below that band's top, so a lower way can be missed. A band starts with 5 to 9 images between its ends, and has springs of 1 eV/Å² and the improved tangent. FIRE moves it to 0.3 eV/Å or for 25 steps, and then, with its top image climbing and looser limits for the others, to 0.04 eV/Å or for 80 steps. A band that passes a resting place is split there. A top image that hasn't settled is then moved on its own, by BFGS. A hop is given up if its ends relax to other places, if over 0.12 eV/Å is left on its top image, or if an atom jumps over 2.2 Å between images. In a larger cell BFGS relaxes each form and saddle to 0.01 eV/Å or for 110 steps, with a saddle kept from moving along its band. Any band still running 120 minutes into the search is stopped, and so is any relaxation at 180 minutes.", "Fixed settings of DFT's correction of a hop: it takes up to 10 quasi-Newton steps, which start from the potential's force constants and move no atom over 0.2 Å. They end once the next is predicted to change the energy by under 0.02 eV, or 0.06 after the last that is allowed, and that change is added. A saddle whose first forces reach 0.15 eV/Å (rms) is also tested by a step off it, if any step is left.", "The remaining notes are on the crystal's structure and ground state.", "In a wide-gap oxide of Ti, V, Nb, Ta, Mo or W, the gap in r²SCAN is typically 0 to 15% below the measured edge of absorption, by our tests."], "caution": "Some of these results are doubtful; see the notes after them.", "structure": {"cell": {"a": 8.375}, "sites": [["Zn", "8c", 0.2565, 0.2565, 0.2565], ["Ti", "12d", 0.125, 0.3628, 0.8872], ["O", "8c", 0.3916, 0.3916, 0.3916], ["O", "24e", 0.1071, 0.1397, 0.3911]], "relaxed_in": "r²SCAN", "starting_structure": "a calculated one from the Open Quantum Materials Database"}, "values": {"barrier_eV": 0.9, "path_crosses_the_crystal": "in all three directions", "hops_calculated_in_DFT": [{"between": "O2 and O2", "length_Å": 2.95, "saddle_above_the_lowest_form_eV": 0.68}, {"between": "O2 and O1", "length_Å": 2.58, "saddle_above_the_lowest_form_eV": 0.9}, {"between": "O2 and O1", "length_Å": 2.8, "saddle_above_the_lowest_form_eV": 0.97}, {"between": "O2 and O2", "length_Å": 2.78, "saddle_above_the_lowest_form_eV": 1.13}], "energy_above_the_lowest_form_eV": {"O2": 0.0, "O1": 0.08}, "neighbours_of_the_moving_ion": {"at_the_limiting_saddle": "2 Ti at 1.81 Å and 4 O at 2.56 Å", "nearest_other_atom_there": "Zn at 2.83 Å", "nearest_Ti_there_had_they_not_moved": "1.48 to 1.57 Å", "nearest_Ti_when_it_is_on_its_lattice_site": "3 at 2.06 Å"}, "by_the_learned_potential_alone": {"barrier_without_size_correction_eV": null, "energies_along_the_limiting_hop_without_size_correction_eV": [0.04, 0.26, 0.46, 1.13, 0.61, 0.21, 0.0], "limiting_hop_bows_by_Å": 0.0}}, "ground_state": {"method": "r²SCAN", "program": "dft", "energy_above_hull_meV_per_atom": 0, "magnetic_order": "none"}, "notes_on_the_results": {"notes": ["As the potential relaxes it in this supercell, without DFT, the vacancy is lowest at O1. It is 0.03 eV higher at O2. As DFT relaxed O1, an atom moved 1.1 Å, so its energy may be another form's. As DFT relaxed O2, an atom moved 1.1 Å, so its energy may be another form's.", "The potential's figures are counted from its own lowest form, which it puts 0.03 eV below the one that is lowest in r²SCAN.", "The barrier isn't corrected for the strain between the defect and its periodic copies, which is often worth 0.1 eV. The potential's correction, from a cell of 208 atoms (14.5 Å), wasn't applied, since the potential misses r²SCAN's energy for a form or saddle here by over 0.2 eV. By a sum over point charges, the charge's interaction with its copies makes the barrier too high by about 0.6 eV divided by the static permittivity, which wasn't calculated.", "On the potential's vacancy and saddle, r²SCAN found forces of 0.86 eV/Å (rms). Relaxing them in r²SCAN moved atoms by up to 1.14 Å. That took 9 steps for the vacancy and 1 step for the saddle.", "Of 13 candidate hops, the potential has a finished band for 9. With no correction for the cell's size, it has the limiting hop's top at 1.13 eV. The lowest hops that this calculation left to the potential are one from O1 to O1, of 2.97 Å, with its top at 1.38 eV; one from O2 to O2, of 2.93 Å along ⟨110⟩, at 2.15 eV; one from O2 to O2, of 3.34 Å, at 2.21 eV. Those with no finished band include one from O2 to O2, of 3.36 Å, whose roughly relaxed middle lies at 2.60 eV.", "The potential's own barrier has no value, since the top of a hop that may decide the barrier changes from 1.13 to 0.82 eV between supercells of 52 and 208 atoms. Taken as they stand, its energies give 1.09 eV in this supercell.", "The remaining notes are on the crystal's structure and ground state.", "Learned potentials relaxed some other structures of this formula and put them higher, and DFT didn't calculate them, so one may still be lower."]}, "run_times": {"this_property": ["The learned potential PET-MAD, relaxations and nudged elastic bands for a vacancy's hops, then single points of the smaller cell in PET-OMat (51 atoms, at least 9 paths, minima and saddles relaxed again with 207 atoms): 10 min on 16 vCPUs (AMD EPYC).", "The learned potential PET-MAD, finite-difference Hessian to precondition DFT's steps, 6 runs (51 atoms): 50 to 66 s each on 4 vCPUs (AMD EPYC), summing to 5.9 min.", "r²SCAN single point, 34 runs (51 atoms, 1 k-point, charged cell): 10 to 16 s each on 4 vCPUs (AMD EPYC), summing to 7.0 min.", "Together these used 3.6 vCPU-hours."]}}